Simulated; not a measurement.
{"formula": "Na2PaIrO6", "space_group": "C2/m", "property": "plasma frequency and Fermi velocity", "method": {"name": "r²SCAN", "program": "The DFT code and BoltzTraP2 26.3.1", "known_error": "In our tests on 28 metals, its plasma frequencies missed the measured ones by 13% in the median and were mostly too high, most of all in the magnets Fe and FeSn, at 1.7 and 2.6 times the measured."}, "notes": ["BoltzTraP2 interpolated the bands from 1028 irreducible k-points. The sums over the Fermi surface are at 300 K, without spin–orbit coupling. The plasma frequency is Drude's, unscreened. All electrons are taken to have one mean free path λ, which isn't calculated. Correlations that make electrons heavier are left out.", "In reality an actinide's 5f bands are much changed by spin–orbit coupling and by correlation, which are left out, so these figures are only a rough guide wherever those bands reach the Fermi level.", "These are the figures of the magnetic order that is given, and can change much with that order.", "The remaining notes are on the crystal's structure and ground state.", "Few compounds of Pa have been made, so a missing competing phase is likelier than usual.", "Without a U, r²SCAN can turn an insulating oxide or halide with moments into a metal.", "The magnetic orders were compared without spin–orbit coupling, which is strong on Ir, and can change which is lowest.", "r²SCAN can give a metal moments that are too large, or that the real one lacks, and can choose the wrong order."], "caution": "Some of these results are doubtful; see the notes after them.", "structure": {"cell": {"a": 9.682, "b": 5.754, "c": 5.64, "beta": 124.79}, "sites": [["Na", "4i", 0.2499, 0, 0.7287], ["Pa", "2a", 0, 0, 0], ["Ir", "2d", 0, 0.5, 0.5], ["O", "4i", 0.2671, 0, 0.1713], ["O", "8j", 0.0505, 0.2598, 0.3133]], "relaxed_in": "r²SCAN", "starting_structure": "a calculated one from the Alexandria database"}, "values": {"plasma_frequency_eV": 1.27, "rms_fermi_velocity_1e5_m_per_s": 1.68, "resistivity_times_mean_free_path_1e-16_ohm_m2": 52.6, "lowest_plasma_frequency_eV": 0.34, "highest_plasma_frequency_eV": 1.64, "resistivity_times_mean_free_path_along_best_axis_1e-16_ohm_m2": 34.4, "resistivity_times_mean_free_path_along_worst_axis_1e-16_ohm_m2": 632}, "ground_state": {"method": "r²SCAN", "program": "dft", "energy_above_hull_meV_per_atom": 56, "magnetic_order": "antiferromagnetic", "kind_of_order_is_decided_in_this_method": false}, "notes_on_the_results": {"notes": ["The plasma frequency is 1.64 eV along b, 1.44 at 19° from the normal to the ab plane and 0.34 at 19° from a, with a root mean square of 1.27. On their own k-mesh, these sums have 0.28 states per eV and atom at the Fermi level.", "The resistivity times λ is 34.4 × 10⁻¹⁶ Ω m² along b, 37.9 at 19° from the normal to the ab plane and 632 at 19° from a, with a harmonic mean of 52.6.", "In this method it has few carriers, whose number rests on a slight overlap of the bands, so these figures are only rough.", "The remaining notes are on the crystal's structure and ground state.", "The crystal's relaxation began in space group R-3 with 10 atoms in the primitive cell, and didn't keep that symmetry.", "The magnetic order is undecided, since the lowest states are too close to rank with confidence.", "Against the structure on which the magnetic orders were first compared, the lowest one's relaxation strains the crystal by up to 1.5% and shifts atoms by up to 0.34 Å.", "Spin–orbit coupling takes the ground state's density of states at the Fermi level from 0.29 to 0.22 per eV per atom."]}, "run_times": {"this_property": ["r²SCAN single point with band energies, 6 runs (20 atoms, 512 k-points, spin-polarised): from 83 s (bands at 132 k-points) to 7.7 min (bands at 514 k-points) on 16 vCPUs (Intel Xeon), summing to 22 min.", "BoltzTraP2, band interpolation and Boltzmann transport, 3 runs (20 atoms, 8 bands): from 4 s (132 irreducible k-points) to 7 s (1,028 irreducible k-points) on 4 vCPUs (AMD EPYC), summing to 15 s.", "Together these used 5.8 vCPU-hours."]}}